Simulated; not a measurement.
{"formula": "KMnVS3", "space_group": "Cmcm", "property": "magnetic ground state among collinear orders", "method": {"name": "r²SCAN", "program": "dft", "known_error": "On insulators without a U in our tests, it told rightly whether a magnet has a net moment or is an antiferromagnet in 124 of 135, missed measured ordered moments by 0.4 μB on average, and gave an order to 9 of 22 that really have none. Its competing phases and elements may have used any of our builds. Put on one zero, their energies agreed within 0.13 meV per atom in nine of ten, but about one magnetic run in fifty ended in another state."}, "notes": ["The moments are spins alone, and a site's is that within a sphere whose radius is about 0.4 of its atom's shortest bond."], "caution": "Some of these results are doubtful; see the notes after them.", "values": {"magnetic_order": "antiferromagnetic", "kind_of_order_is_decided_in_this_method": true, "net_moment_μB_per_formula_unit": 0.0, "site_moments_μB": {"Mn": [3.64, -3.64], "V": [1.8, -1.8]}, "list_of_orders": [{"order": "the ground state's order (spins opposed in half of the Mn–V pairs at 3.13 Å, all of the V–V pairs at 4.88 Å and half of the Mn–V pairs at 7.04 Å)", "energy_meV_per_magnetic_atom": -141}, {"order": "spins opposed in half of the Mn–V pairs at 3.13 Å, none of the V–V pairs at 4.88 Å and all of the Mn–V pairs at 7.04 Å", "energy_meV_per_magnetic_atom": -136}, {"order": "spins opposed in half of the Mn–V pairs at 3.13 Å, none of the V–V pairs at 4.88 Å and none of the Mn–V pairs at 7.04 Å", "energy_meV_per_magnetic_atom": -136}, {"order": "Mn opposed to V (spins opposed in all of the Mn–V pairs at 3.13 Å, none of the V–V pairs at 4.88 Å and all of the Mn–V pairs at 7.04 Å)", "energy_meV_per_magnetic_atom": -102}, {"order": "parallel spins", "energy_meV_per_magnetic_atom": 0}]}, "structure": {"cell": {"a": 3.714, "b": 14.333, "c": 9.546}, "sites": [["K", "4c", 0, 0.2529, 0.25], ["Mn", "4c", 0, 0.5308, 0.25], ["V", "4a", 0, 0, 0], ["S", "4c", 0, 0.9348, 0.25], ["S", "8f", 0, 0.3858, 0.5476]], "relaxed_in": "r²SCAN", "starting_structure": "a calculated one from the Alexandria database"}, "ground_state": {"method": "r²SCAN", "program": "dft", "energy_above_hull_meV_per_atom": 61}, "notes_on_the_results": {"notes": ["By their coarse meshes of k-points, the list's energies can be several meV off.", "Spins are opposed in half of the Mn–V pairs at 3.06 Å and in all of the Mn–Mn pairs at 3.71 Å. The spins form alternating (112) layers, 2.9 Å apart.", "This is the lowest state found from 13 collinear starts. The list's distances and energies, per Mn or V atom, are from rougher runs with fewer k-points, on the structure relaxed from parallel spins. With the two compared states relaxed and with the full k-points, this state lies 169 meV per Mn or V atom below parallel spins. The list leaves out further states, from −103 up.", "In its magnetic order, a distortion strains the crystal by up to 0.7% and shifts atoms by up to 0.04 Å, which is averaged out in the structure that is given. Before that averaging, V has 6 S (2 at 2.49, 2 at 2.54 and 2 at 2.56 Å).", "Calculated moments can open a gap as narrow as this crystal's in one that is really a metal, as r²SCAN's do in TaSe₂, though a real gap may also be wider."]}}